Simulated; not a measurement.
{"material": "amorphous B₅₂P₂₂Al₁₈Li₈ oxide", "nominal_atomic_percent": {"Al": 6.82, "B": 19.7, "Li": 3.03, "O": 62.12, "P": 8.33}, "how_its_cells_were_made": "The learned potential PET-MAD-S 1.6 cooled 6 melts of about 100 atoms (starting temperature 3200 to 3900 K) at 88 to 110 K/ps, with its pressure corrected to DFT's, to 45% of their starting temperature, and then to 300 K in a few ps. VASP, in r²SCAN+rVV10 without spin, then relaxed each glass's atoms and volume at 0 K. Springs kept the hot anions from pairing. So fast a quench leaves more disorder than a real glass has, and the composition may really crystallise or unmix.", "caution": "Some of these results are doubtful; see the notes after them.", "cell": "Number 3 of 6. One cell's values scatter about the glass's.", "atoms_in_the_cell": {"Al": 7, "B": 20, "Li": 3, "O": 62, "P": 8}, "structure": {"method": "A learned potential's quench, last relaxed in r²SCAN+rVV10 by our DFT code.", "cubic_cell_side_angstrom": 10.797, "positions_angstrom": {"Al": [[8.53, 4.06, 3.76], [4.67, 2.88, 9.8], [0.12, 8.95, 0.83], [4.32, 6.36, 5.3], [4.47, 9.53, 4.92], [6.62, 2.89, 2.02], [0.26, 0.98, 10.2]], "B": [[2.17, 7.98, 4.86], [10.74, 3.21, 2.04], [5.97, 3.06, 7.41], [9.47, 10.01, 8.64], [8.48, 1.43, 3.49], [1.79, 5.59, 5.22], [4.19, 8.18, 0.89], [5.93, 0.7, 0.36], [10.22, 0.3, 4.7], [7.53, 6.0, 1.95], [0.56, 1.55, 6.39], [0.84, 9.43, 3.48], [6.44, 5.31, 6.73], [10.03, 0.81, 1.69], [5.07, 1.11, 6.01], [8.47, 2.59, 10.66], [8.41, 7.43, 0.26], [1.76, 4.59, 1.15], [0.37, 4.01, 6.56], [3.98, 1.12, 3.83]], "Li": [[1.41, 10.04, 7.49], [1.42, 7.18, 8.95], [4.8, 10.66, 8.31]], "O": [[3.3, 1.98, 2.94], [2.11, 5.41, 0.11], [0.69, 4.87, 5.5], [0.2, 0.35, 5.83], [4.9, 6.47, 3.6], [10.33, 10.65, 0.76], [9.04, 0.99, 4.65], [2.67, 4.23, 2.15], [7.69, 5.63, 7.36], [0.97, 8.78, 2.33], [4.47, 4.72, 10.26], [3.06, 5.22, 5.48], [3.18, 6.56, 9.0], [3.66, 9.28, 0.29], [6.22, 3.99, 6.41], [3.51, 8.03, 5.32], [1.63, 1.45, 7.28], [0.86, 8.22, 7.16], [10.65, 10.41, 3.6], [1.61, 9.19, 4.58], [4.07, 6.87, 0.57], [10.26, 6.98, 8.82], [4.7, 1.74, 4.83], [10.77, 2.7, 6.08], [7.58, 3.21, 0.52], [9.3, 9.03, 7.65], [3.83, 10.6, 3.71], [3.62, 2.61, 0.54], [9.41, 1.95, 10.15], [1.52, 6.83, 4.62], [8.81, 0.92, 2.27], [0.49, 4.19, 1.25], [8.07, 6.16, 0.74], [7.42, 8.03, 10.28], [5.35, 1.2, 10.05], [6.04, 1.31, 1.56], [9.59, 6.95, 6.38], [1.45, 3.93, 7.57], [10.62, 10.68, 8.81], [4.79, 10.58, 6.25], [10.01, 3.49, 3.12], [7.08, 7.2, 2.59], [7.59, 2.5, 3.54], [0.12, 1.89, 1.6], [9.94, 4.56, 7.26], [6.57, 10.21, 0.28], [8.39, 10.24, 9.47], [1.03, 2.43, 9.51], [8.62, 5.07, 5.14], [1.35, 8.64, 10.36], [5.97, 3.39, 8.69], [4.98, 8.44, 1.99], [3.36, 2.66, 8.58], [2.94, 9.8, 8.72], [5.66, 6.31, 6.36], [5.9, 8.69, 4.23], [7.46, 4.81, 2.6], [1.91, 0.24, 10.66], [6.1, 9.4, 8.67], [5.08, 3.68, 2.34], [5.7, 1.75, 7.02], [9.54, 8.0, 0.62]], "P": [[3.51, 5.86, 10.26], [5.71, 7.66, 3.13], [7.05, 9.47, 9.79], [3.73, 3.09, 1.95], [10.28, 7.79, 7.58], [2.47, 9.72, 10.13], [1.89, 2.66, 8.3], [8.99, 5.5, 6.55]]}}, "density": {"method": "The volume that VASP's r²SCAN+rVV10 gave after the learned potential's quench.", "known_error": "It was 4% from the measured density (root mean square) in 45 oxide glasses and dense films.", "g_per_cm3": 2.2}, "thermal_conductivity": {"method": "Calculated by the harmonic theory of Allen and Feldman, in r²SCAN+rVV10 without spin, by our plane-wave PAW DFT code. That relaxed the cell's atoms again at its volume, to 0.003 eV/Å, and found its force constants by perturbation theory, at 500 eV and Γ. They were interpolated to 4×4×4 wavevectors, with the long-ranged forces of the Born charges. A mode's diffusivity sums its couplings to the others by the heat flux, and we gave that sum's delta function a Gaussian's standard deviation of 1.8 meV, which is four spacings of the lower half of the modes. The modes have Bose–Einstein statistics, and the structure is frozen at every temperature. Anharmonicity, the long free paths of sound waves, any electrons' heat and a film's interfaces are left out.", "known_error": "It usually reads low, and it failed its check on films. For about 55 bulk oxide glasses at room temperature, it gave a median 0.8 of the measured value, and 0.65 to 1.1 for eight in ten. About a quarter of those were measured as diffusivities, which we multiplied by our own heat capacities. For 19 oxide and nitride films the median was 0.8 too, but that range was 0.5 to 1.6, and it predicted the changes between one laboratory's films no better than assuming none. In–Zn and In–Ga–Zn oxides read 0.45 to 0.75, and no oxide of Hf or Zr could be checked. Other temperatures are nearly unchecked, and the cold values can be much lower still, as Si₃N₄'s was at 100 K.", "at_300_k_w_per_m_k": 0.612, "along_x_y_and_z_at_300_k_w_per_m_k": [0.591, 0.714, 0.532], "by_temperature_w_per_m_k": {"100 K": 0.307, "150 K": 0.417, "200 K": 0.499, "250 K": 0.563, "300 K": 0.612, "400 K": 0.685, "500 K": 0.736, "600 K": 0.771}}, "dielectric_response": {"method": "Perturbation theory in r²SCAN+rVV10 by our DFT code, on a shifted 2×2×2 mesh, with the ions' part from the harmonic modes at Γ. One soft mode can dominate that part in a cell.", "known_error": "These weren't themselves checked against measurements. In 356 oxide cells both constants were a median 2% above those of a method in VASP, whose static constant erred by about 25% against measured oxides. That one was 1.6 to 1.8 times too high for five of nine films with much La or Zr, and only 0.4 to 0.6 of the four highest measured constants, those of Nb₂O₅, SrTa₂O₆, LaLuO₃ and a bismuth borate.", "electronic_dielectric_constant": 2.24, "static_dielectric_constant": 4.61, "mean_born_charges_e": {"Al": 2.83, "B": 2.19, "Li": 1.08, "O": -1.52, "P": 3.4}}, "notes_on_the_results": {"caution": ["In this cell, as last relaxed in r²SCAN+rVV10 by our DFT code, boron has only two neighbours within 2 Å at 1 of 20 sites. The learned potential's fast quench often leaves such atoms, which a real glass needn't have. In r²SCAN+rVV10, cells with them typically have a harmonic mode at 1,800 to 2,100 cm⁻¹, which cells without them lack."]}, "run_times": ["r²SCAN+rVV10 relaxation, perturbation theory with a field and Allen–Feldman sums in our DFT code (100 atoms): 370 s on 16 vCPUs (AMD EPYC)."]}